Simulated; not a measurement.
{"material": "amorphous Nd₀.₆Ga₀.₄O₀.₉₁N₀.₃₉ on InP", "family": "amorphous insulators on silicon, germanium and other cubic channels", "design": {"channel": "InP", "host": "Nd", "guest": "Ga", "share": 0.4, "nitrogen": 0.3}, "what": "one cell of amorphous Nd₀.₆Ga₀.₄O₀.₉₁N₀.₃₉", "formula": "Ga18Nd27N17O42", "method": "Quenched from the melt with the learned potential PET-MAD, which also gave the vibrations, and relaxed with its cell in r²SCAN (our DFT code). The gap with vibrations is from one snapshot, so its difference from the gap at rest is noisy. A gap is at Γ. It passes over one filled level for every 20 anions, and up to as many empty ones that are spread over fewer than ten atoms. The optical permittivity is from r²SCAN in VASP.", "check_against_measurements": {"summary": "This method failed its check, against internal photoemission from one group on 12 channels and photoemission from seven groups on silicon. Between channels, a change in the insulator's conduction edge over the channel's valence edge was 0.68 eV off (root mean square), where 0.5 was allowed and predicting no change gives 0.70. A change of insulator was 0.69 eV off for electrons, against 0.64, and 0.87 for holes, against 0.92. Without silica, both were about twice as far off as predicting no change. Against internal photoemission, the conduction edges of insulators other than silica lay 0.5 eV too low on silicon, on average, and 0.5 eV too high on germanium. Barriers for holes were 0.7 eV too high on average, and Al₂O₃'s and HfO₂'s on silicon 0.9 to 2.3 eV too high. Nine of the alloy channels weren't compared, SiGe among them. The channel's gap, which the barrier for electrons subtracts, is unchecked, as are the density, the permittivity and the bonds.", "properties": {}}, "known_limit": "Where our DFT code holds a lanthanide's 4f shell in the core, it uses pslibrary's PAW files with an added f projector. That projector was set by agreement with VASP, so a repeat in VASP isn't wholly independent.", "caveats": ["The learned potential treated Nd as La. DFT has Nd with its 4f shell in the core, so the edges leave out any 4f levels.", "By our own rule, a cell is partly crystallised if its cations' strongest Bragg peak is over half a perfect crystal's. Glassy ones have 0.15 to 0.4 of it, and some lie between.", "The hybrid's gaps of these glasses can miss those of real films by about 2 eV either way. Silica's is 9.9 eV against a measured 8.9 (Afanas'ev and Stesmans, 2000)."], "quench_ps": 13.8, "partly_crystallised": false, "density_g_cm3": 6.113, "optical_permittivity_zz": 4.535, "gap_ev": {"r2scan": 2.386, "hse06": 3.17, "dielectric_dependent_pbe0": 3.668, "dielectric_dependent_pbe0_with_vibrations": 3.61}, "cations": {"Ga": {"anions_around": 4.0, "median_bond_angstrom": 1.915}, "Nd": {"anions_around": 6.148, "median_bond_angstrom": 2.422}}, "largest_force_left_ev_angstrom": 0.036, "structure_from_learned_potential": {"lattice_angstrom": [[11.95, 0.0, 0.0], [0.0, 11.95, 0.0], [0.0, 0.0, 11.95]], "sites_fractional": [["N", 0.416, 0.0183, 0.8333], ["O", 0.4978, 0.1267, 0.602], ["Ga", 0.6568, 0.9061, 0.5781], ["O", 0.4091, 0.0995, 0.1525], ["Ga", 0.9338, 0.8606, 0.6168], ["Nd", 0.0622, 0.3912, 0.3943], ["O", 0.1954, 0.286, 0.6725], ["O", 0.9007, 0.8587, 0.1383], ["Nd", 0.7675, 0.2557, 0.3755], ["O", 0.8145, 0.2385, 0.0325], ["O", 0.0724, 0.0322, 0.1449], ["Nd", 0.2236, 0.1516, 0.2494], ["Nd", 0.7429, 0.579, 0.3862], ["Nd", 0.5105, 0.6174, 0.1491], ["O", 0.6672, 0.4225, 0.308], ["Nd", 0.4884, 0.7325, 0.4665], ["Ga", 0.0175, 0.0073, 0.8227], ["N", 0.7825, 0.8704, 0.6748], ["Nd", 0.9814, 0.3647, 0.0955], ["O", 0.9385, 0.5442, 0.3559], ["Nd", 0.2139, 0.8406, 0.5871], ["Nd", 0.4311, 0.4133, 0.9497], ["Ga", 0.1118, 0.7828, 0.8154], ["Ga", 0.4708, 0.2309, 0.2138], ["O", 0.9966, 0.3373, 0.9041], ["Nd", 0.3672, 0.8776, 0.2084], ["O", 0.832, 0.4959, 0.0728], ["O", 0.4749, 0.3818, 0.1711], ["Nd", 0.6755, 0.3553, 0.1146], ["O", 0.5268, 0.893, 0.3338], ["O", 0.4445, 0.5444, 0.7815], ["Nd", 0.9197, 0.6529, 0.1594], ["O", 0.1718, 0.3289, 0.1803], ["Ga", 0.8548, 0.0409, 0.4574], ["O", 0.7056, 0.1065, 0.7572], ["N", 0.0641, 0.7976, 0.9743], ["Nd", 0.8358, 0.2469, 0.835], ["Ga", 0.7584, 0.9611, 0.8021], ["O", 0.6745, 0.9505, 0.1031], ["O", 0.6196, 0.1855, 0.2482], ["O", 0.632, 0.9025, 0.8727], ["Ga", 0.2835, 0.9474, 0.8738], ["Ga", 0.0155, 0.5955, 0.6548], ["N", 0.3995, 0.2329, 0.3589], ["Ga", 0.2524, 0.6527, 0.3821], ["O", 0.2395, 0.964, 0.314], ["N", 0.9131, 0.6878, 0.5792], ["Ga", 0.9849, 0.6762, 0.4294], ["N", 0.879, 0.9817, 0.9043], ["O", 0.4023, 0.401, 0.568], ["N", 0.0824, 0.5464, 0.1195], ["N", 0.6979, 0.0415, 0.5029], ["Nd", 0.1833, 0.6062, 0.9641], ["Nd", 0.2646, 0.4991, 0.6799], ["Nd", 0.4501, 0.432, 0.3753], ["O", 0.3289, 0.5339, 0.0804], ["N", 0.9811, 0.9536, 0.4991], ["Nd", 0.8621, 0.064, 0.1145], ["Nd", 0.0346, 0.9069, 0.3076], ["Nd", 0.7272, 0.8677, 0.2847], ["N", 0.5061, 0.8731, 0.6233], ["O", 0.5471, 0.2574, 0.9832], ["N", 0.2758, 0.8028, 0.7966], ["Nd", 0.5303, 0.0708, 0.98], ["Ga", 0.2148, 0.481, 0.181], ["N", 0.8453, 0.0358, 0.301], ["O", 0.7264, 0.4015, 0.7964], ["O", 0.2511, 0.4263, 0.8711], ["O", 0.6902, 0.7658, 0.4928], ["O", 0.9952, 0.1496, 0.7561], ["Nd", 0.1541, 0.2485, 0.8523], ["N", 0.0981, 0.6256, 0.7777], ["Ga", 0.6545, 0.1508, 0.6165], ["Ga", 0.9127, 0.8439, 0.9803], ["O", 0.5975, 0.509, 0.0032], ["Ga", 0.1304, 0.9418, 0.0303], ["N", 0.1248, 0.7408, 0.4077], ["Ga", 0.6628, 0.8308, 0.007], ["O", 0.2879, 0.0204, 0.5972], ["O", 0.2392, 0.4959, 0.3382], ["O", 0.9027, 0.1902, 0.5051], ["Nd", 0.5831, 0.4544, 0.6589], ["O", 0.1553, 0.214, 0.4259], ["O", 0.7902, 0.7417, 0.979], ["Nd", 0.0651, 0.1236, 0.5774], ["O", 0.665, 0.2924, 0.5573], ["O", 0.8869, 0.7576, 0.3349], ["O", 0.9192, 0.315, 0.2763], ["N", 0.0522, 0.8909, 0.7157], ["Nd", 0.4763, 0.7669, 0.8045], ["O", 0.5728, 0.5516, 0.4862], ["N", 0.1514, 0.0376, 0.9031], ["Ga", 0.7617, 0.7166, 0.631], ["O", 0.2834, 0.9009, 0.0362], ["O", 0.6804, 0.6756, 0.2346], ["Ga", 0.4292, 0.0043, 0.678], ["O", 0.5252, 0.7592, 0.0174], ["O", 0.6737, 0.634, 0.7223], ["N", 0.3837, 0.6867, 0.2954], ["Nd", 0.3254, 0.2215, 0.5481], ["O", 0.3129, 0.6639, 0.5397], ["Nd", 0.7527, 0.5573, 0.8996], ["Nd", 0.5225, 0.0719, 0.3956], ["O", 0.0803, 0.491, 0.5656]]}, "structure_after_r2scan": {"lattice_angstrom": [[11.653, 0.139, -0.1], [0.139, 11.798, -0.07], [-0.1, -0.07, 11.974]], "sites_fractional": [["N", 0.4089, 0.0634, 0.8259], ["O", 0.4993, 0.1302, 0.5883], ["Ga", 0.6547, 0.9141, 0.5753], ["O", 0.4103, 0.0774, 0.1907], ["Ga", 0.936, 0.8625, 0.6171], ["Nd", 0.0636, 0.3921, 0.3877], ["O", 0.1941, 0.288, 0.6676], ["O", 0.914, 0.8498, 0.1346], ["Nd", 0.7664, 0.2599, 0.3793], ["O", 0.812, 0.2326, 0.0339], ["O", 0.0849, 0.023, 0.1457], ["Nd", 0.2227, 0.1496, 0.261], ["Nd", 0.7381, 0.59, 0.3868], ["Nd", 0.506, 0.6141, 0.1451], ["O", 0.6676, 0.4271, 0.3135], ["Nd", 0.4871, 0.7389, 0.4681], ["Ga", 0.017, 0.0079, 0.823], ["N", 0.7817, 0.8752, 0.6759], ["Nd", 0.9772, 0.3613, 0.0963], ["O", 0.929, 0.5409, 0.3596], ["Nd", 0.2088, 0.8542, 0.5723], ["Nd", 0.419, 0.3999, 0.9683], ["Ga", 0.1356, 0.7823, 0.8099], ["Ga", 0.4678, 0.2366, 0.2038], ["O", 0.0021, 0.339, 0.9088], ["Nd", 0.3563, 0.8777, 0.2264], ["O", 0.8186, 0.4898, 0.0703], ["O", 0.4699, 0.402, 0.1833], ["Nd", 0.6777, 0.3545, 0.1282], ["O", 0.5215, 0.8927, 0.3355], ["O", 0.4468, 0.5426, 0.7835], ["Nd", 0.9009, 0.648, 0.1614], ["O", 0.1699, 0.3252, 0.1798], ["Ga", 0.8611, 0.0407, 0.4538], ["O", 0.7137, 0.1149, 0.7516], ["N", 0.0926, 0.7955, 0.9692], ["Nd", 0.8352, 0.2525, 0.8422], ["Ga", 0.7541, 0.9667, 0.8046], ["O", 0.6716, 0.9381, 0.1026], ["O", 0.6223, 0.1925, 0.2534], ["O", 0.6246, 0.9084, 0.875], ["Ga", 0.2892, 0.965, 0.8519], ["Ga", 0.0228, 0.5968, 0.6493], ["N", 0.3955, 0.242, 0.3524], ["Ga", 0.2534, 0.6502, 0.3848], ["O", 0.2316, 0.9601, 0.338], ["N", 0.9121, 0.689, 0.5783], ["Ga", 0.9817, 0.6747, 0.4284], ["N", 0.8817, 0.9758, 0.9083], ["O", 0.4055, 0.4033, 0.5695], ["N", 0.0685, 0.5417, 0.1252], ["N", 0.7006, 0.0444, 0.4948], ["Nd", 0.1584, 0.5835, 0.9599], ["Nd", 0.2653, 0.4899, 0.684], ["Nd", 0.454, 0.4386, 0.3786], ["O", 0.3174, 0.5364, 0.0742], ["N", 0.9913, 0.9521, 0.5004], ["Nd", 0.8623, 0.0558, 0.1119], ["Nd", 0.0318, 0.9026, 0.3044], ["Nd", 0.7209, 0.8709, 0.2869], ["N", 0.5045, 0.879, 0.6234], ["O", 0.5038, 0.2333, 0.0428], ["N", 0.2919, 0.8197, 0.7816], ["Nd", 0.4953, 0.0419, 0.0016], ["Ga", 0.2111, 0.4804, 0.1822], ["N", 0.8496, 0.0287, 0.2974], ["O", 0.7212, 0.404, 0.7996], ["O", 0.2493, 0.4174, 0.8704], ["O", 0.6891, 0.7705, 0.4897], ["O", 0.9915, 0.1515, 0.7551], ["Nd", 0.1558, 0.2437, 0.8439], ["N", 0.1156, 0.6255, 0.7678], ["Ga", 0.6593, 0.1563, 0.6102], ["Ga", 0.9339, 0.8362, 0.9783], ["O", 0.5844, 0.4834, 0.0119], ["Ga", 0.1544, 0.942, 0.027], ["N", 0.1212, 0.7393, 0.4031], ["Ga", 0.676, 0.8234, 0.9968], ["O", 0.2788, 0.035, 0.597], ["O", 0.2389, 0.4928, 0.338], ["O", 0.9046, 0.1917, 0.5007], ["Nd", 0.5838, 0.4583, 0.657], ["O", 0.1545, 0.2164, 0.4281], ["O", 0.8101, 0.7324, 0.9724], ["Nd", 0.069, 0.1284, 0.5797], ["O", 0.6679, 0.3003, 0.5551], ["O", 0.8792, 0.7569, 0.3339], ["O", 0.9144, 0.3133, 0.2717], ["N", 0.0582, 0.8907, 0.7164], ["Nd", 0.4822, 0.7481, 0.7923], ["O", 0.5741, 0.5602, 0.4917], ["N", 0.1541, 0.0428, 0.9045], ["Ga", 0.7594, 0.7201, 0.6334], ["O", 0.3215, 0.9198, 0.0341], ["O", 0.679, 0.6767, 0.2262], ["Ga", 0.4298, 0.0158, 0.6758], ["O", 0.5623, 0.7161, 0.9836], ["O", 0.6662, 0.6402, 0.7212], ["N", 0.3864, 0.6816, 0.2966], ["Nd", 0.3282, 0.2288, 0.5406], ["O", 0.315, 0.6715, 0.5389], ["Nd", 0.7179, 0.5617, 0.9098], ["Nd", 0.5231, 0.0803, 0.3827], ["O", 0.0864, 0.4895, 0.5581]]}, "run_times": ["r²SCAN and HSE06 on the channel's crystal in our DFT code (8 atoms): 28 s on 16 vCPUs (AMD EPYC).", "melt, quench and vibrations of the glass with PET-MAD, 6 runs (104 atoms): 2,461 to 2,676 s each on 4 vCPUs (AMD EPYC).", "r²SCAN relaxation of the glass in our DFT code, 6 runs (104 atoms): 137 to 1,265 s each on 16 vCPUs (AMD EPYC, Intel Xeon).", "levels of the glass in our DFT code, once with HSE06 and twice with dielectric-dependent PBE0, 6 runs (104 atoms): 295 to 627 s each on 16 vCPUs (AMD EPYC, Intel Xeon).", "melt and quench of the insulator on the channel with PET-MAD, 10 runs (248 atoms): 745 to 1,504 s each on 16 vCPUs (AMD EPYC, Intel Xeon).", "r²SCAN relaxation of the stack in our DFT code, 10 runs (248 atoms): 373 to 934 s each on 16 vCPUs (AMD EPYC, Intel Xeon)."]}